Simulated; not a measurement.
{"formula": "RhAt3", "space_group": "C2/m", "property": "spin–orbit splittings at the band edges", "method": {"name": "r²SCAN with spin–orbit coupling", "program": "dft", "known_error": "In our tests on 11 semiconductors with no atom heavier than tellurium, r²SCAN's split-off energies were typically 5% under the measured ones (in Carrier and Wei, arXiv:cond-mat/0403409), while its gaps are usually too narrow, and its spin splittings have had only one test against measurement (Sakano et al., arXiv:1205.3005)."}, "notes": ["The bands, and so the gap, were made self-consistent with spin–orbit coupling, with no atom moved.", "The remaining notes are on the crystal's structure and ground state.", "Nearly all the compounds of At from which the hull is built are copies of like elements' compounds, so a missing competing phase is likelier than usual.", "Spin–orbit coupling, left out unless a result names it, is strong in At. In our r²SCAN tests it raised four astatides' formation energies by 0.2 eV per At atom, lowered KAtF₄'s by as much, and narrowed the astatides' gaps by up to 0.9 eV.", "With spin–orbit coupling a gap in r²SCAN+rVV10 is usually too narrow, so it needn't be nearer the real one than the gap without."], "caution": "The crystal's structure or ground state is in some doubt; see the notes after the results.", "values": {"r²SCAN_gap_without_the_coupling_eV": 0.74, "r²SCAN_gap_with_the_coupling_eV": 0.0}, "structure": {"cell": {"a": 6.999, "b": 12.12, "c": 6.967, "beta": 107.72}, "sites": [["Rh", "4g", 0, 0.1666, 0], ["At", "4i", 0.22, 0, 0.2386], ["At", "8j", 0.2536, 0.1759, 0.7652]], "relaxed_in": "r²SCAN+rVV10", "starting_structure": "a guess, made by putting other elements into another crystal's structure, with its cell estimated from like compounds, by learned potentials and a fit to DFT's volumes"}, "ground_state": {"method": "r²SCAN+rVV10", "program": "dft", "energy_above_hull_meV_per_atom": 0, "magnetic_order": "none"}, "notes_on_the_results": {"notes": ["With the coupling any gap is under 0.05 eV in this functional, so there are no band edges to tell of.", "HSE06 with the coupling keeps a gap, of 0.11 eV.", "The remaining notes are on the crystal's structure and ground state.", "At its size, the gap in r²SCAN+rVV10 is typically 20 to 40% too narrow, by our tests, and can be under half the real one.", "Spin–orbit coupling takes the ground state's density of states at the Fermi level from 0.00 to 0.12 per eV per atom."]}, "run_times": {"this_property": ["r²SCAN single point, 2 runs (8 atoms): 15 s (36 k-points) and 37 s (135 k-points) on 4 vCPUs (Intel Xeon).", "r²SCAN single point with band energies (8 atoms, 100 k-points, bands at 148 k-points): 43 s on 16 vCPUs (Intel Xeon).", "r²SCAN single point with band energies, 2 runs (8 atoms, 100 k-points): 40 s (bands at 30 k-points) and 43 s (bands at 35 k-points) on 4 vCPUs (Intel Xeon).", "r²SCAN+SOC single point with band energies (8 atoms, 60 k-points, with a search for the band edges over many further k-points): 9.0 min on 16 vCPUs (Intel Xeon).", "Together these used 2.7 vCPU-hours."]}}